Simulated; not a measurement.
{"material": "amorphous In₅₄Zn₂₉Al₁₁Ga₆ oxide", "family": "amorphous oxide semiconductors", "design": {"base": "In", "second": "Ga", "second_percent": 6, "third": "Al", "third_percent": 11, "fourth": "Zn", "fourth_percent": 29}, "nominal_atomic_percent": {"Al": 4.67, "Ga": 2.55, "In": 22.93, "O": 57.54, "Zn": 12.31}, "method": "The learned potential PET-MAD-S 1.6 cooled 6 melts of about 100 atoms (starting temperature 2900 to 3700 K) at 63 to 82 K/ps, with its pressure corrected to DFT's, to 45% of their starting temperature, and then to 300 K in a few ps. r²SCAN+rVV10 then relaxed each glass's atoms and volume at 0 K. Springs kept the hot anions from pairing. So fast a quench leaves more disorder than a real glass has, and the composition may really crystallise or unmix. VASP then calculated the cells in r²SCAN+rVV10 at one k-point, without spin. A cell counts as relaxed if no force is over 0.15 eV/Å. A learned potential proposes how the ions follow a strain or a field, and directions in which it slides are pinned. That can leave one cell's modulus a fifth too high. The moduli are Voigt's averages, an upper bound. Neighbours are counted within 1.32 times the cation's usual distance to its three nearest anions, and their means are over the cations. The mean bond length averages each kind of bond's median. The formation energy is from the elements' crystals and molecules, whose runs had their own cutoff and k-meshes, with no correction. The electrons' responses are plain r²SCAN's. ε∞ is from our DFT code, by perturbation theory on a 3×3×3 mesh, with the cells as VASP had relaxed them. The ions' part of κ is VASP's, with Born charges from a finite field at one k-point. The spectrum is VASP's, of independent electrons on a 3×3×3 mesh, with the empty bands raised by HSE06's shift. Tauc's line is fitted where α is 30,000 to 200,000 per cm, and no gap is given where it ends well below the cells' lowest transitions. The index is at 633 nm, from our DFT code's ε∞, with that spectrum's dispersion.", "check_against_measurements": {"summary": "Against measurements on dense films and bulk glasses of oxides and oxynitrides, this method's mean error, and its root-mean-square error in a change, were: density 1% low and 5% (45 cases); Young's modulus 18% low and 21% (29 cases); index 1% high and 3% (34 cases); dielectric constant κ 3% low and 37% (76 cases); Tauc gap 13% low and 23% (31 cases, and 1 with no value). Over amorphous materials of all sorts, they were 1% high and 2% for 50 bond lengths, and 1% high and 13% for 53 coordination numbers. No formation energy or thermal conductivity was compared. Those cases had ε∞ from VASP's finite field at one k-point, so the index and κ with our DFT code's ε∞ haven't been compared with measurements.", "properties": {"density": {"bar": "met", "least_change_taken_as_resolved": "12%"}, "Young's modulus": {"bar": "missed, with an error in a change of 21% (23% among films), against a bar of 11% and 64% for predicting no change", "least_change_taken_as_resolved": "26%"}, "refractive index": {"bar": "missed, with an error in a change of 4.1% among films, against a bar of 3.5% and 19% for predicting no change", "least_change_taken_as_resolved": "7%"}, "dielectric constant κ": {"bar": "missed, with an error in a change of 37% (45% among films), against a bar of 15% and 90% for predicting no change", "least_change_taken_as_resolved": "57%"}, "mean bond length": {"bar": "missed, with an error in a change of 2.7% among films, against a bar of 2% and 22% for predicting no change", "least_change_taken_as_resolved": "4%"}, "mean coordination number": {"bar": "missed, with an error in a change of 13% (15% among films), against a bar of 10% and 69% for predicting no change", "least_change_taken_as_resolved": "17%"}}}, "density_g_per_cm3": {"mean": 6.101, "standard_error": 0.078, "cells": 6}, "youngs_modulus_gpa": {"mean": 102.164, "standard_error": 6.196, "cells": 6}, "refractive_index": {"mean": 2.099, "standard_error": 0.015, "cells": 4}, "static_dielectric_constant": {"mean": 14.768, "standard_error": 0.41, "cells": 4}, "mean_coordination": {"mean": 5.024, "standard_error": 0.08, "cells": 6}, "mean_bond_length_angstrom": {"mean": 2.067, "standard_error": 0.004, "cells": 6}, "formation_energy_ev_per_atom": {"mean": -1.893, "standard_error": 0.01, "cells": 6}, "reuss_lower_bound_on_youngs_modulus_gpa": 90.272, "neighbours": {"Al": {"O": {"number": 4.357, "median_distance_angstrom": 1.784}}, "Ga": {"O": {"number": 4.467, "median_distance_angstrom": 1.881}}, "In": {"O": {"number": 5.606, "median_distance_angstrom": 2.157}}, "O": {"Al": {"number": 0.355, "median_distance_angstrom": 1.784}, "Ga": {"number": 0.195, "median_distance_angstrom": 1.881}, "In": {"number": 2.233, "median_distance_angstrom": 2.157}, "Zn": {"number": 0.927, "median_distance_angstrom": 1.996}}, "Zn": {"O": {"number": 4.311, "median_distance_angstrom": 1.996}}}, "notes_on_the_results": {"remarks": ["HSE06's highest filled and lowest empty levels at Γ, which may be a defect's, lie 2.41, 2.23, 2.29, 2.46 eV apart in the cells. It puts the six levels on each side of the gap 1.17 eV further apart, on average, than r²SCAN does.", "No Tauc gap is given, since the fitted line ends below the cells' lowest transitions.", "The cells' own indices are 2.077, 2.108, 2.136, 2.075, and those cells' mean density is 6.050 g/cm³."]}, "run_times": ["r²SCAN response to a field in our DFT code, 4 runs (99 to 101 atoms): 25 to 30 s each on one H100."]}